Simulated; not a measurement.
{"formula": "Rb2UI2Br4", "space_group": "C2/m", "property": "electric field gradients and quadrupole couplings", "method": {"name": "r²SCAN+U (U = 1 eV on uranium)", "program": "dft", "known_error": "In our tests on 74 crystals, none a known magnet or with a U, 83 quadrupole couplings lay typically 10% from the measured ones, but small ones can be far off, and in four salts with nearly degenerate d orbitals Fe's Mössbauer splittings were mostly 1.6 to 3 times too large."}, "notes": ["The gradients are for atoms at rest. Vzz is the tensor's principal value of largest size. A coupling is the size of eQVzz/h, for the isotope's tabulated quadrupole moment Q (Stone, IAEA, INDC(NDS)-0833, 2021).", "Spin–orbit coupling is left out, which can move the gradients at and beside U and I. In our tests it moved some heavy elements' by next to nothing, and Bi's in Bi₂Se₃ by over half.", "The gradients are those of the magnetic state, whose order, uneven filling of the orbitals or slight distortion can give a site a gradient or an asymmetry that the structure's symmetry forbids. Where it makes a site's atoms differ, the largest is given. An NQR line leaves out the hyperfine field of that order, which would split it.", "The remaining notes are on the crystal's structure and ground state.", "The ground state's moments on uranium are the spins alone, without the orbital moments that spin–orbit coupling brings. The real moments on uranium, and their order, may be quite different, or they may vanish.", "In our tests on UO₂, CeO₂ and CeF₃, the gap in r²SCAN+U was about 1 to 3 eV too narrow (against the measured gaps in Chen and Kaltsoyannis, J. Phys. Chem. C 126, 11426, 2022; Lukens et al., Chemical Science, 2023; and Itoh et al., Journal of Luminescence, 2009).", "r²SCAN+U can choose the wrong magnetic order, or give one to a crystal that really has none."], "caution": "The crystal's structure or ground state is in some doubt; see the notes after the results.", "structure": {"cell": {"a": 14.244, "b": 7.847, "c": 8.024, "beta": 123.81}, "sites": [["Rb", "4i", 0.2487, 0, 0.786], ["U", "2a", 0, 0, 0], ["I", "4i", 0.2527, 0, 0.3258], ["Br", "8j", 0.0374, 0.2482, 0.797]], "relaxed_in": "r²SCAN+U (U = 1 eV on uranium)", "starting_structure": "a calculated one from the Alexandria database"}, "values": {"sites": {"Rb": {"Vzz_1e21_V_per_m2": 0.56, "asymmetry": 0.35, "isotope": "87Rb", "quadrupole_coupling_size_MHz": 1.81, "highest_NQR_line_MHz": 0.925}, "U": {"Vzz_1e21_V_per_m2": null}, "I": {"Vzz_1e21_V_per_m2": 10.4, "asymmetry": 0.19, "isotope": "127I", "quadrupole_coupling_size_MHz": 173, "highest_NQR_line_MHz": 51.4}, "Br": {"Vzz_1e21_V_per_m2": 6.51, "asymmetry": 0.08, "Vzz_axis": "towards a neighbouring U", "isotope": "79Br", "quadrupole_coupling_size_MHz": 48.6, "highest_NQR_line_MHz": 24.3}}}, "ground_state": {"method": "r²SCAN+U", "program": "dft", "energy_above_hull_meV_per_atom": 6, "magnetic_order": "ferromagnetic", "kind_of_order_is_decided_in_this_method": false}, "notes_on_the_results": {"notes": ["In 10²¹ V/m², Vzz comes out as +9.82 (asymmetry 0.50) at U. That isn't given as a value, since the f shell may be partly filled, and this calculation can't be relied on for which of its orbitals are filled.", "Among the atoms of Br, Vzz lies along 2 different directions.", "By Löwdin's projections, Br's p orbital along the axis of Vzz holds 1.72 electrons, and the two across it 1.84 each on average. These counts move charge from anions to cations, so they compare only between sites with like neighbours, and to about 0.03 electron. In our tests an imbalance of under 0.2 electron followed the gradient poorly.", "The remaining notes are on the crystal's structure and ground state.", "The magnetic order is undecided, since the lowest states are too close to rank with confidence. The spins lie 7.8 Å or more apart and hardly couple, so they would be paramagnetic at all but the lowest temperatures.", "An order of the f orbitals strains the crystal by up to 0.8% and shifts atoms by up to 0.07 Å, which is averaged out in the structure that is given.", "The electrons with a U may settle in several states, and this is the lowest that a search found in this cell."]}, "run_times": {"this_property": ["r²SCAN+U single point with electric field gradients (9 atoms, 120 k-points, spin-polarised): 54 s on 16 vCPUs (Intel Xeon).", "r²SCAN+U single point (9 atoms, 120 k-points, spin-polarised): 60 s on 16 vCPUs (Intel Xeon).", "Together these used 30 vCPU-minutes."]}}